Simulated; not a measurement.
{"formula": "Ag3Pt3Te8", "space_group": "R-3m", "property": "relaxed structure and formation energy", "method": {"name": "r²SCAN+rVV10", "program": "our DFT code"}, "notes": ["A learned potential took the relaxation's first steps, and DFT finished it. No distortion of lower symmetry was looked for, except any that an order of spins or orbitals brings, so the crystal may be unstable against one.", "The values with spin–orbit coupling rest on a further run, with no atom moved. All the others leave it out. In our tests on six compounds, our DFT code and VASP differed by 0.01 eV per atom on average in the coupling's effect on the formation energy.", "The hull is built from a list of measured and predicted phases of these elements, in the same method. Most of those were relaxed by a learned potential and then loosely by DFT, which in a few left the potential's cell as it was.", "In our tests the cohesive energies of 22 transition metals missed by 0.4 eV per atom on average, and a compound carries its elements' errors in proportion.", "The states at the Fermi level are averaged over about 0.1 eV.", "A label such as Ag1 counts that element's sites, in the structure's order.", "The formation energy is relative to fcc Ag, fcc Pt and trigonal Te.", "Our list of phases has no other structure of this formula, so none was compared."], "structure": {"cell": {"a": 8.135, "c": 19.845}, "sites": [["Ag", "3a", 0, 0, 0], ["Ag", "6c", 0, 0, 0.3784], ["Pt", "9d", 0.5, 0, 0.5], ["Te", "6c", 0, 0, 0.2359], ["Te", "18h", 0.1522, 0.8478, 0.0921]], "relaxed_in": "r²SCAN+rVV10", "before_relaxation": {"source": "a calculated one from the Alexandria database", "space_group": "R-3m", "cell": {"a": 8.24, "c": 20.149}, "sites": [["Ag", "3a", 0, 0, 0], ["Ag", "6c", 0, 0, 0.3791], ["Pt", "9d", 0.5, 0, 0.5], ["Te", "6c", 0, 0, 0.235], ["Te", "18h", 0.1507, 0.8493, 0.0927]]}}, "values": {"formation_energy_eV_per_atom": -0.191, "energy_above_hull_meV_per_atom": 110, "cohesive_energy_eV_per_atom": 3.61, "band_gap_eV": 0.0, "states_at_fermi_level_per_eV_per_atom": 0.57, "unenhanced_sommerfeld_coefficient_mJ_per_K2_per_mol_of_atoms": 1.34, "density_g_per_cm3": 8.45, "volume_Å3_per_atom": 27.08, "magnetic_order": "none", "formation_energy_with_spin_orbit_eV_per_atom": -0.174, "band_gap_with_spin_orbit_eV": 0.0, "states_at_fermi_level_with_spin_orbit_per_eV_per_atom": 0.59, "dimensions_of_bonding": 3, "is_polar": false, "nearest_neighbours_Å": {"Pt–Te": 2.7, "Ag–Te": 2.72}, "neighbours": {"Ag1": "6 Te at 2.82 Å [AgTe₆ octahedron, angles 82 to 98°]", "Ag2": "4 Te (3 at 2.72 and 1 at 2.83 Å) [AgTe₄ tetrahedron]", "Pt": "6 Te (4 at 2.70 and 2 at 2.72 Å) [PtTe₆ octahedron, angles 82 to 98°]", "Te1": "3 Pt at 2.72 Å and 1 Ag at 2.83 Å", "Te2": "2 Pt at 2.70 Å and 2 Ag at 2.72 and 2.82 Å"}, "lowest_mixture_of_other_formulas": [{"formula": "PtTe2", "space_group": "P-3m1", "share_of_atoms": 0.643, "formation_energy_eV_per_atom": -0.427, "structure_is_from": "the Materials Project"}, {"formula": "Ag2Te", "space_group": "P2_1/c", "share_of_atoms": 0.321, "formation_energy_eV_per_atom": -0.081, "structure_is_from": "the Materials Project"}, {"formula": "Te", "share_of_atoms": 0.036}], "energy_above_that_mixture_meV_per_atom": 110}, "notes_on_the_results": {"notes": ["Through its 6 Te, Ag1 shares edges with 6 Pt, and corners with 6 Ag (Ag–Te–Ag 119°). Through its 4 Te, Ag2 shares corners with 3 Ag (Ag–Te–Ag 119°) and 9 Pt. Through its 6 Te, Pt shares edges with 2 Ag and 4 Pt, and corners with 6 Ag.", "No lower state came from starting with parallel spins."], "on_the_method": {"known_error": "On compounds with a large volume per atom in our tests, it missed measured formation enthalpies by 0.06 eV per atom and volumes by 1.7% on average. Its competing phases and elements may have used any of our builds. Put on one zero, their energies agreed within 0.13 meV per atom in nine of ten, but about one magnetic run in fifty ended in another state."}}, "run_times": {"relaxation_and_ground_state": ["The learned potential PET-MAD, first guess at the structure, which DFT may not use (14 atoms): 17 s on 4 vCPUs (AMD EPYC).", "Our DFT code, r²SCAN+rVV10 single point, 2 runs (14 atoms): 21 s (108 k-points, light settings) and 28 s (3×3×3 k-mesh, spin-polarised) on 4 vCPUs (Intel Xeon).", "Our DFT code, r²SCAN+rVV10 single point, 3 runs (14 atoms): from 11 s to 16 s (both of those: 108 k-points, spin-polarised, light settings) on 16 vCPUs (Intel Xeon), summing to 42 s.", "Our DFT code, r²SCAN+rVV10 relaxation (14 atoms, 5×5×5 k-mesh, 5 steps): 10 s on 16 vCPUs (AMD EPYC).", "Our DFT code, r²SCAN+rVV10 single point with band energies (14 atoms, 5×5×5 k-mesh, bands at 65 k-points): 18 s on 16 vCPUs (Intel Xeon).", "Our DFT code, r²SCAN+rVV10 single point with density of states (14 atoms, 4×4×4 k-mesh, 8×8×8 k-mesh for the density of states): 16 s on 16 vCPUs (Intel Xeon).", "Our DFT code, r²SCAN+rVV10+SOC single point with density of states (14 atoms, 4×4×4 k-mesh, 8×8×8 k-mesh for the density of states): 51 s on 16 vCPUs (Intel Xeon).", "Together these used 41 vCPU-minutes."]}}